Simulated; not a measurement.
{"formula": "Y3SBr7", "space_group": "P3m1", "property": "band gap", "method": {"name": "HSE06, without phonons or spin–orbit coupling, but for the values that name the coupling", "program": "dft", "known_error": "In our tests on crystals other than halides to which it gave 4 to 6 eV, HSE06 missed 14 measured band gaps by 0.4 eV on average, nearly always too narrow, and 28 edges of absorption by as much, either way."}, "values": {"band_gap_eV": 4.29, "gap_type": "direct", "valence_top_at": "Γ", "conduction_bottom_at": "Γ", "least_direct_gap_eV": 4.29, "band_gap_with_spin_orbit_eV": 4.21}, "structure": {"cell": {"a": 8.108, "c": 6.252}, "sites": [["Y", "3d", 0.1597, 0.8403, 0], ["S", "1a", 0, 0, 0.2177], ["Br", "1b", "1/3", "2/3", 0.7376], ["Br", "3d", 0.4968, 0.5032, 0.2393], ["Br", "3d", 0.8355, 0.1645, 0.7381]], "relaxed_in": "r²SCAN+rVV10", "starting_structure": "a calculated one, made by putting other elements into a structure from the Materials Project or the Crystallography Open Database and relaxing it with the learned potential PET-OMat"}, "ground_state": {"method": "r²SCAN+rVV10", "program": "dft", "energy_above_hull_meV_per_atom": 28, "band_gap_eV": 3.6, "magnetic_order": "none"}, "notes_on_the_results": {"notes": ["The gap with spin–orbit coupling is HSE06's, less the 0.08 eV that the coupling takes from the gap in r²SCAN on this structure."]}, "run_times": {"this_property": ["HSE06 single point with band energies (11 atoms, 18 k-points, bands at 3 k-points): 21 s on 16 vCPUs (Intel Xeon).", "r²SCAN single point, 2 runs (11 atoms): 12 s (36 k-points) and 29 s (150 k-points) on 4 vCPUs (Intel Xeon).", "r²SCAN single point with band energies (11 atoms, 36 k-points, bands at 57 k-points): 6 s on 16 vCPUs (AMD EPYC).", "r²SCAN single point with band energies (11 atoms, 36 k-points, bands at 5 k-points): 17 s on 4 vCPUs (Intel Xeon).", "r²SCAN+SOC single point with band energies (11 atoms, 36 k-points, with a search for the band edges over many further k-points): 27 s on 16 vCPUs (Intel Xeon).", "Together these used 18 vCPU-minutes.", "Of these, the runs added for a study of the band edges with spin–orbit coupling (methods run: r²SCAN, r²SCAN+SOC) used 13 vCPU-minutes.", "A calculation may also rest on runs that weren't added for it."]}}